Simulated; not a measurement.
{"formula": "LiH2AsO4", "space_group": "Pna2_1", "property": "lattice thermal conductivity", "of": {"temperature_K": 600}, "method": {"name": "the phonons' Boltzmann equation with three-phonon, four-phonon and isotope scattering, and wave-like tunnelling between branches, on forces from r²SCAN", "program": "The DFT code, phono3py 4.13 and FourPhonon 1.3, with our own scripts for the force constants", "known_error": "In our tests near 300 K, some in PBEsol, crystals that were too anharmonic for this method or had imaginary modes came out at 0.3 to 4 times the measured value."}, "notes": ["An element's sites are numbered in the order in which the structure lists them.", "Wavevectors q are in the reciprocal axes of the conventional cell.", "The remaining notes are on the crystal's structure and ground state.", "The gap in r²SCAN is typically 20 to 30% too narrow, by our tests."], "caution": "Some of these results are doubtful; see the notes after them.", "values": {"conductivity_W_per_m_K": null}, "structure": {"cell": {"a": 6.401, "b": 7.711, "c": 7.308}, "sites": [["Li", "4a", 0.0182, 0.2148, 0], ["H", "4a", 0.016, 0.8786, 0.0574], ["H", "4a", 0.0168, 0.3633, 0.3276], ["As", "4a", 0.1976, 0.5799, 0.1739], ["O", "4a", 0.0596, 0.0114, 0.5971], ["O", "4a", 0.0785, 0.3808, 0.2001], ["O", "4a", 0.0778, 0.691, 0.0097], ["O", "4a", 0.2191, 0.6864, 0.3694]], "relaxed_in": "r²SCAN", "starting_structure": "a measured one from the Crystallography Open Database"}, "ground_state": {"method": "r²SCAN", "program": "dft", "energy_above_hull_meV_per_atom": 5, "magnetic_order": "none"}, "notes_on_the_results": {"notes": ["The conductivity isn't settled, since the calculation gives its phonons a mean width of 16.3% of their frequencies, counting none as over 100%, which is too wide for the method, whose limit is 8%. That width may be the method's error, since the crystal has stiff bonds, with phonons up to 2875 cm⁻¹, and where such bonds swing, as in a molecular ion, this method can overstate four-phonon scattering. Without four-phonon scattering, whose calculated rates are unsure once they are so high, the mean width would be 4.3%. The fitted force constants give no imaginary phonon.", "The solution itself came to 1.53 W/(m K), as a mean over directions. That and the figures below may be far off, and count as no values. In our tests, crystals that were too anharmonic mostly came out at 0.4 to 0.9 times their measured conductivities, but CuI at 4 times. The force constants were fitted to the forces in 70 randomly displaced supercells, with Born charges found by perturbation theory with r²SCAN.", "By direction, the solution came to 1.28 W/(m K) along a, 1.70 along b and 1.62 along c.", "The heat capacity is 2.87 MJ/(m³ K). In displacements as large as classical thermal motion's, the cubic forces are 26% of the harmonic ones. The strongest bonds set that figure, which says little of a loosely held atom. Over all the modes, most of which carry little heat, the phonons' widths are on average 16.3% of their frequencies, and would be 4.3% without four-phonon scattering. Four-phonon collisions make 45% of the scattering of those that carry the heat.", "Half of the heat is carried by phonons below 37 cm⁻¹, and nine tenths below 300, in a spectrum that reaches 2875 and whose widest gap runs from 1338 to 2608. Half is carried by free paths of over 9.5 nm, in modes that hold 0.37% of the heat capacity. Half is carried by phonons that are faster than 2.3 km/s, and half by those that live longer than 4.1 ps. These medians follow whichever modes still carry the heat, so more scattering can raise them.", "By frequency, in steps of 50 cm⁻¹ from zero, the shares of the heat are 73, 7, 5, 3, 1, 1, 3 and 4%, with 3% above 400. By branch, counted from the lowest at each wavevector, the first 6 carry 29, 33, 14, 1, 1 and 0%, and the other 90 together 22%.", "These are the 8 modes with the largest shares of the heat on this mesh of 175 wavevectors, each with its number of equivalent wavevectors, its frequency, speed and lifetime, and their joint share: branch 2 at q = (0, 1/5, 0), ×2, 25 cm⁻¹, 2.7 km/s, 16 ps, 6.4%; branch 3 at q = (0, 1/5, 0), ×2, 39 cm⁻¹, 4.0 km/s, 5.7 ps, 5.0%; branch 1 at q = (1/7, 1/5, 0), ×4, 22 cm⁻¹, 2.5 km/s, 9.2 ps, 4.9%; branch 1 at q = (1/7, 0, 0), ×2, 17 cm⁻¹, 2.4 km/s, 18 ps, 4.4%; branch 2 at q = (1/7, 0, 1/5), ×4, 31 cm⁻¹, 2.6 km/s, 7.1 ps, 4.4%; branch 2 at q = (0, 1/5, 1/5), ×4, 32 cm⁻¹, 2.4 km/s, 7.1 ps, 3.7%; branch 2 at q = (1/7, 1/5, 1/5), ×8, 36 cm⁻¹, 2.2 km/s, 4.3 ps, 3.4%; branch 1 at q = (0, 1/5, 0), ×2, 22 cm⁻¹, 2.5 km/s, 9.8 ps, 3.4%. The modes nearest Γ also stand for the longer waves that the mesh misses, so their shares, and those of the lowest frequencies, depend on the mesh. The four-phonon rates are sampled at random, so the lifetime and share of a mode that is scattered mostly that way can be far off.", "It would be 35% higher without four-phonon scattering, the same with one isotope of each element, and the same by relaxation times, which treat every collision as resisting the flow. Tunnelling between modes gives 70% of it, or 1.1 W/(m K), which is left out of the shares of the heat above. Our own correction for the longest sound waves, which phono3py's mesh samples poorly, gives 6% of the conductivity. In grains of 100 nm, whose walls scatter every phonon, it is 1.47 W/(m K), or 96% as much. That includes 1.1 W/(m K) of tunnelling, which was calculated again with the walls' scattering added to the modes' widths. Of the heat in those grains, tunnelling aside, half is carried below 39 cm⁻¹ and nine tenths below 318, and the lowest three branches carry 73%. With tunnelling, the conductivity within such a grain is 1.22 W/(m K) along a, 1.60 along b and 1.59 along c. Tunnelling isn't calculated again for the mean values without four-phonon scattering and with one isotope of each element, but is held at 1.1 W/(m K).", "By the fitted force constants, the lowest optical mode at Γ is 68 cm⁻¹, with 70% of its kinetic energy on O (31% on O3 and 30% on O2) and 28% on As; and the lowest mode of the waves that double the cell, at q = (0, 0, 1/2), is 47 cm⁻¹, moving the atoms mostly along a, with 50% of its kinetic energy on As and 46% on O (18% on O3 and 11% on O1). A mode can be low because its atoms are heavy, so these shares needn't show which atom is held most loosely.", "At 600 K its phonons are strongly damped. Heat then also shifts their frequencies, which is left out, and can change the value by a third or more. The widths and the four-phonon share may be too high, and the conductivity too low, since the crystal has stiff bonds, with phonons up to 2875 cm⁻¹, and where such bonds swing, as in a molecular ion, this method can overstate four-phonon scattering. Hydrogen's zero-point motion is large, and its effect on the force constants is left out. In our test, r²SCAN gave LiH 1.5 times its measured conductivity, and NaH 3 times a pressed pellet's.", "A separate calculation of its harmonic spectrum, by frozen waves, found no imaginary mode at its own wavevectors."]}, "run_times": {"this_property": ["Drawing of randomly displaced supercells: 5 s on 4 vCPUs (AMD EPYC).", "r²SCAN single point, 74 runs: from 5 s (96 atoms, 4 k-points) to 26 s (160 atoms, 2×2×2 k-mesh) on 16 vCPUs (AMD EPYC), summing to 15 min.", "r²SCAN DFPT permittivity and Born charges with their ground state (32 atoms, 36 k-points, further k-points of its own for the field's response): 19 s on 16 vCPUs (AMD EPYC).", "phono3py and FourPhonon, phonon Boltzmann transport with three-phonon scattering and randomly sampled four-phonon processes, after a fit of force constants to given forces (32 atoms, 175 three-phonon q-points): 8.9 min on 16 vCPUs (AMD EPYC).", "Together these used 6.5 vCPU-hours."]}}